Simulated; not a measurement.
{"film": "amorphous SiOₓ with x = 1.75", "guest": "Au", "method": "Plane-wave PAW DFT in our DFT code, at Γ, in fixed periodic cells with one added atom of the guest. Many starts were proposed by a learned potential, and r²SCAN found every structure here, with a cutoff of 330 eV, coarse grids and a held total spin. Energies are single points at those structures, with a free spin and the program's search for lower electronic states, in r²SCAN, r²SCAN+rVV10 and PBEsol at 570 eV, and in HSE06 and DD-PBE0 at 510 eV. (The cutoffs are smooth, and the program's warnings quote their upper ends, 10% higher.) Another method may prefer another site, spin or path than r²SCAN's. DD-PBE0 is PBE0 with 1/ε∞ of exact exchange, here 0.43. A full shell with a wide gap was tested for a magnetic state only in r²SCAN. There is no spin–orbit coupling, and no thermal or zero-point term. A cell's highest filled and lowest empty Kohn–Sham levels are given where they lie at the guest, shifted for its images, which can put them outside the gap.", "cells": "The film is modelled by 5 periodic cells, with no surface, which were chosen from 12 for a low energy and a wide gap. Each was built from chosen groups, with no dangling bond, by Wooten, Winer and Weaire's bond switching on our own rough springs, at a chosen 2.2 g/cm³, so its chemistry is assumed, and a deposited film has more defects. The learned potential PET-MAD-S 1.6 then relaxed each, with or without a brief anneal, and kept whichever of 30 or more local disturbances lowered it, and r²SCAN+rVV10 relaxed it to zero stress. This record uses 2 of them.", "check_against_measurements": "We found no measured energy of solution or charge level to check these against. Ten ions' bonds in silica, two silicate glasses and As₂Se₃ were a mean of 3.7% from those in X-ray absorption, and mostly too long, which missed our mark of 3%. The measured ions have compensating charges nearby, which these lack, and six are in a glass of another composition.", "known_errors": "Cells scatter by a median 0.14 eV, and in 10 trials another seed's first search moved the stablest energy by a mean of 0.15 eV (each about 6% of a typical one), and at worst by 0.65 eV. In cells four times as large, 9 energies at charge +1 moved by a mean of 0.02 eV (about 1%), 16 at +2 by 0.10 eV (2%), and 10 at higher charges by 0.25 eV (5%), and at worst by 0.53 eV. About a tenth of charged sites have a potential that is centred away from the guest, and can be further off. VASP's r²SCAN, at the same structures, differed from 21 energies of solution by a mean of 0.04 eV (1.5%). A search twice as hard found a site over 0.1 eV lower for 16 of 81 charges, and ended that much higher for 3. Real films have rarer and deeper sites, and other defects, than a few small cells do, and their density may differ.", "film_alone": {"atoms_in_a_cell": {"Si": 40, "O": 70}, "density_g_per_cm3": 2.28, "r²SCAN_permittivity_at_Γ_as_a_median_of_three_cells": {"static": 4.16, "optical": 2.35}, "gap_at_Γ_eV": {"r²SCAN": 4.88, "r²SCAN+rVV10": 4.83, "PBEsol": 4.38, "HSE06": 5.78, "DD-PBE0": 8.06}}, "definitions": "An energy of solution is that of moving one atom from its own crystal (fcc Au, relaxed in each semilocal method on a dense mesh), or from the vacuum, to the lowest site found in a cell. Any electrons go to or from the middle of that method's gap. A real contact sets another Fermi level, and each eV higher adds the charge × 1 eV, so a negative energy needn't mean that the metal dissolves. A charge is the whole cell's, and needn't be the guest's oxidation state. Its images are corrected by Kumagai and Oba's scheme. Charges from −1 to +3 were tried. A learned potential relaxed over 100 starts in a cell, in its voids and its bonds, and at each charge r²SCAN relaxed the lowest few and some others. The guest replaces no atom, so a slow reaction with the film could end lower. A charge has values only if r²SCAN leaves no loose electron, hole or spin in the film in at least half of the cells, though the film's own bonds may take up or give a pair of electrons. A level under 0 or over the gap lies in a band. Two of the film's atoms count as bonded up to 0.33 Å over their covalent radii's sum, unless both are Si, Ge, B or P and they share two or more N, O or C neighbours. A bond is listed as broken or made only if their distance also changes by over 0.5 Å, and a metal's contacts with metals, Si or Ge aren't listed.", "stablest_charge_at_mid-gap": {"r²SCAN": "+1", "r²SCAN+rVV10": "+1", "PBEsol": "+1", "HSE06": "+1", "DD-PBE0": "+1"}, "its_mean_energy_of_solution_eV": {"from_its_crystal": {"r²SCAN": 2.73, "r²SCAN+rVV10": 2.72, "PBEsol": 2.79}, "from_the_free_atom": {"r²SCAN": -0.7, "r²SCAN+rVV10": -1.1, "PBEsol": -0.94, "HSE06": -0.02, "DD-PBE0": 0.04}}, "references'_moments_μB": {"the_free_atom": 1.0}, "mean_charge_levels_over_the_valence_edge_eV": {"r²SCAN": {"+3/+1": -0.37, "+1/−1": 2.45}, "r²SCAN+rVV10": {"+3/+1": -0.37, "+1/−1": 2.44}, "PBEsol": {"+3/+1": -0.48, "+1/−1": 2.23}, "HSE06": {"+3/+1": 0.21, "+1/0": 2.96, "0/−1": 3.04}, "DD-PBE0": {"+3/+1": 1.45, "+1/0": 4.19, "0/−1": 4.43}}, "methods_agree_on": {"the_stablest_charge": true, "the_sign_from_its_crystal": true, "the_sign_from_the_free_atom": false}, "by_charge": {"−1": {"mean_from_its_crystal_eV": {"r²SCAN": 2.75, "r²SCAN+rVV10": 2.78, "PBEsol": 2.88}, "mean_from_the_free_atom_eV": {"r²SCAN": -0.68, "r²SCAN+rVV10": -1.04, "PBEsol": -0.85, "HSE06": 0.21, "DD-PBE0": 0.6}, "r²SCAN_lowest_sites": {"cell 1": {"from_its_crystal_eV": 2.73, "charge_correction_in_that_eV": 0.4, "film's_bonds_changed": "none", "neighbours_Å": "Si 2.50", "cell's_moment_μB": 0, "highest_filled_level": {"over_the_film's_valence_edge_eV": 2.77, "share_on_the_guest": 0.63}, "atoms_within_3.6_Å_of_the_guest_xyz": "Si 0.03 2.13 1.31; O 0.23 2.90 -0.15; O -1.52 1.87 1.85; O 2.06 -0.41 2.45; O -1.44 -1.87 2.33; Si 1.54 1.09 2.76; O -2.24 -2.71 -0.48"}, "cell 2": {"from_its_crystal_eV": 2.76, "charge_correction_in_that_eV": 0.39, "film's_bonds_changed": "none", "neighbours_Å": "Si 2.42, O 2.56", "cell's_moment_μB": 0, "highest_filled_level": {"over_the_film's_valence_edge_eV": 2.59, "share_on_the_guest": 0.48}, "atoms_within_3.6_Å_of_the_guest_xyz": "Si -1.51 1.66 -0.90; O 1.34 -1.77 1.27; O -1.36 0.77 -2.33; O -2.07 0.38 2.24; Si 0.04 -2.27 2.15; Si -2.80 1.04 0.94; Si 0.16 3.16 -0.43; Si 2.63 -0.91 1.79; O 0.91 3.03 1.04; O 3.27 0.02 0.63; Si -1.51 -0.83 3.12"}}}, "0": {"mean_from_its_crystal_eV": {"r²SCAN": 2.76, "r²SCAN+rVV10": 2.77, "PBEsol": 2.88}, "mean_from_the_free_atom_eV": {"r²SCAN": -0.67, "r²SCAN+rVV10": -1.05, "PBEsol": -0.85, "HSE06": 0.05, "DD-PBE0": 0.2}, "r²SCAN_lowest_sites": {"cell 1": {"from_its_crystal_eV": 2.65, "film's_bonds_changed": {"broken": {"Si–O": 1, "Si–Si": 1}, "made": {"Si–O": 1}}, "neighbours_Å": "Si 2.31, Si 2.33", "cell's_moment_μB": 1.0, "guest's_Hirshfeld_moment_μB": 0.29, "highest_filled_level": {"over_the_film's_valence_edge_eV": 2.47, "share_on_the_guest": 0.27}, "lowest_empty_level": {"over_the_film's_valence_edge_eV": 3.4, "share_on_the_guest": 0.27}, "atoms_within_3.6_Å_of_the_guest_xyz": "Si -2.09 0.67 0.70; Si 0.39 -2.29 0.14; O 1.79 1.35 1.98; O 3.01 -0.27 0.21; O -2.20 0.34 2.31; O -3.23 -0.10 -0.17; O -0.25 3.22 0.26; O 1.84 -2.62 -0.54; O -0.73 -3.08 -0.72; Si -1.85 2.88 0.18; O -0.56 -1.69 -3.05; Si -1.52 -2.49 -2.02; Si 3.09 -1.61 -0.70; Si 3.20 0.65 1.52"}, "cell 2": {"from_its_crystal_eV": 2.87, "film's_bonds_changed": "none", "neighbours_Å": "O 2.45, Si 2.52, Si 2.95", "cell's_moment_μB": 1.0, "guest's_Hirshfeld_moment_μB": 0.46, "highest_filled_level": {"over_the_film's_valence_edge_eV": 1.32, "share_on_the_guest": 0.45}, "lowest_empty_level": {"over_the_film's_valence_edge_eV": 2.05, "share_on_the_guest": 0.46}, "atoms_within_3.6_Å_of_the_guest_xyz": "O 0.96 -1.82 1.33; Si -1.84 1.50 -0.85; O -1.59 0.42 -2.11; Si -0.06 2.93 -0.33; O -2.12 0.06 2.16; O 2.99 -0.19 0.72; O 0.61 2.80 1.16; Si 2.34 -1.09 1.89; O 0.99 2.73 -1.54; Si -3.04 0.75 1.03; Si -0.21 -2.52 2.28"}}}, "+1": {"mean_from_its_crystal_eV": {"r²SCAN": 2.73, "r²SCAN+rVV10": 2.72, "PBEsol": 2.79}, "mean_from_the_free_atom_eV": {"r²SCAN": -0.7, "r²SCAN+rVV10": -1.1, "PBEsol": -0.94, "HSE06": -0.02, "DD-PBE0": 0.04}, "r²SCAN_lowest_sites": {"cell 1": {"from_its_crystal_eV": 2.59, "charge_correction_in_that_eV": 0.34, "film's_bonds_changed": {"broken": {"Si–O": 1, "Si–Si": 1}, "made": {"Si–O": 1}}, "neighbours_Å": "Si 2.31, Si 2.35, O 2.57, O 2.61", "cell's_moment_μB": 0, "lowest_empty_level": {"over_the_film's_valence_edge_eV": 2.6, "share_on_the_guest": 0.26}, "atoms_within_3.6_Å_of_the_guest_xyz": "Si -2.25 0.35 0.39; Si -0.03 -2.34 -0.16; O 2.54 -0.40 -0.10; O 1.56 1.26 1.67; O -0.42 2.89 -0.14; O 1.29 -2.50 -1.08; O -2.45 0.10 1.98; Si 2.95 0.52 1.18; Si -2.03 2.58 -0.22; O -3.27 -0.43 -0.56; Si 2.70 -1.70 -1.08; O -1.25 -3.01 -0.94; O 1.30 -2.02 2.62; O -0.61 1.67 3.12; Si 0.12 -2.94 2.06"}, "cell 2": {"from_its_crystal_eV": 2.87, "charge_correction_in_that_eV": 0.33, "film's_bonds_changed": {"broken": {"Si–Si": 1}}, "neighbours_Å": "Si 2.33, Si 2.38, O 2.39", "cell's_moment_μB": 0, "lowest_empty_level": {"over_the_film's_valence_edge_eV": 2.48, "share_on_the_guest": 0.29}, "atoms_within_3.6_Å_of_the_guest_xyz": "Si -2.21 0.36 0.65; Si -0.63 1.48 -1.75; O 1.64 -1.62 0.62; O -2.15 -0.55 1.96; O -0.41 0.42 -2.94; Si 0.63 -2.57 1.58; O 1.71 2.59 0.37; O -3.07 -0.27 -0.55; Si -1.04 -1.40 2.79; Si 1.03 2.97 -1.07; O -2.77 1.79 1.13; Si 3.15 -1.07 1.11"}}}, "+2": {"mean_from_its_crystal_eV": {"r²SCAN": 5.97, "r²SCAN+rVV10": 5.93, "PBEsol": 5.9}, "mean_from_the_free_atom_eV": {"r²SCAN": 2.54, "r²SCAN+rVV10": 2.11, "PBEsol": 2.17, "HSE06": 3.2, "DD-PBE0": 3.22}, "r²SCAN_lowest_sites": {"cell 1": {"from_its_crystal_eV": 5.83, "charge_correction_in_that_eV": 1.05, "film's_bonds_changed": {"broken": {"Si–Si": 1}}, "neighbours_Å": "Si 2.32, Si 2.36, O 2.62", "cell's_moment_μB": 1.0, "atoms_within_3.6_Å_of_the_guest_xyz": "Si 0.28 -0.08 2.30; Si -1.64 1.60 0.55; O 1.16 0.13 -2.34; O 1.96 -1.71 -0.78; O -1.53 2.24 -0.94; O 0.82 -1.58 2.37; O 1.40 1.04 2.48; O -1.10 2.72 1.55; O 1.08 3.09 -0.66; O -3.03 0.96 1.05; Si 2.36 -0.99 -2.20; O -0.93 0.06 3.34; Si -0.29 3.13 -1.56"}, "cell 2": {"from_its_crystal_eV": 6.11, "charge_correction_in_that_eV": 1.36, "film's_bonds_changed": {"broken": {"Si–Si": 1}, "made": {"Si–O": 1}}, "neighbours_Å": "Si 2.31, O 2.35, Si 2.36, Si 2.43", "cell's_moment_μB": 1.0, "guest's_Hirshfeld_moment_μB": 0.23, "highest_filled_level": {"over_the_film's_valence_edge_eV": -1.73, "share_on_the_guest": 0.17}, "lowest_empty_level": {"over_the_film's_valence_edge_eV": -0.53, "share_on_the_guest": 0.22}, "atoms_within_3.6_Å_of_the_guest_xyz": "Si -0.96 -0.80 -1.94; O 0.52 1.44 1.78; Si -1.82 -1.39 0.57; Si 1.76 1.33 -1.01; O 2.60 1.04 0.36; O -2.27 -1.69 -1.07; O -1.64 0.48 -2.58; O -1.22 -2.67 1.24; Si -0.72 2.55 1.83; O -2.06 1.67 1.83; Si 2.18 1.55 1.87; O 1.22 2.82 -1.14; O -3.03 -0.71 1.33; O -0.22 -1.76 -2.98; O 2.46 0.82 -2.34; O -0.73 3.40 0.48"}}}, "+3": {"mean_from_its_crystal_eV": {"r²SCAN": 8.35, "r²SCAN+rVV10": 8.29, "PBEsol": 8.14}, "mean_from_the_free_atom_eV": {"r²SCAN": 4.92, "r²SCAN+rVV10": 4.47, "PBEsol": 4.4, "HSE06": 5.33, "DD-PBE0": 5.2}, "r²SCAN_lowest_sites": {"cell 1": {"from_its_crystal_eV": 8.74, "charge_correction_in_that_eV": 2.98, "film's_bonds_changed": {"broken": {"Si–Si": 2, "Si–O": 1}, "made": {"Si–O": 3}}, "neighbours_Å": "Si 2.28, O 2.28, Si 2.39", "cell's_moment_μB": 0, "lowest_empty_level": {"over_the_film's_valence_edge_eV": 0.17, "share_on_the_guest": 0.31}, "atoms_within_3.6_Å_of_the_guest_xyz": "Si 1.56 1.41 0.88; O -2.07 -0.64 0.71; Si 1.61 -1.25 -1.26; O 0.47 -1.59 -2.34; O -2.03 -1.22 -1.78; O 1.85 -2.46 -0.26; O 2.65 0.52 1.61; O -1.45 0.93 2.74; O 0.61 2.37 2.14; Si -3.08 -0.91 -0.59; O 2.04 2.59 -0.07; Si -2.54 -0.15 2.22; Si -0.99 -2.35 -2.30; O 2.95 -0.69 -1.89"}, "cell 2": {"from_its_crystal_eV": 7.95, "charge_correction_in_that_eV": 2.91, "film's_bonds_changed": {"broken": {"Si–Si": 1}, "made": {"Si–O": 2}}, "neighbours_Å": "O 2.22, Si 2.31, Si 2.32", "cell's_moment_μB": 0, "lowest_empty_level": {"over_the_film's_valence_edge_eV": 0.31, "share_on_the_guest": 0.34}, "atoms_within_3.6_Å_of_the_guest_xyz": "O 1.61 1.24 0.89; Si -1.42 -0.61 -1.71; Si -1.99 -0.90 0.78; Si 1.92 2.26 -0.36; O 2.24 1.30 -1.59; O -1.54 -2.09 1.66; O -2.67 -1.39 -0.71; O -2.08 0.73 -2.23; O -0.15 1.79 2.70; O -0.75 -1.61 -2.73; O -2.96 0.15 1.43; Si 1.44 1.75 2.49; O 0.74 3.20 -0.75; O -1.30 3.20 0.77"}}}}, "notes_on_the_results": {"doubts": ["At charge +2 in cell 1, in r²SCAN, r²SCAN+rVV10, PBEsol, HSE06 and DD-PBE0, a hole lies in the film, or in a new bond between its anions."]}, "run_times": ["the guest's starting places, by geometry alone, 2 runs: 8 to 12 s each on 4 vCPUs (AMD EPYC 9755).", "relaxations with a learned potential, and not DFT, 20 runs (111 atoms): 4 to 16 s each on one shared H100.", "relaxations at each charge, in r²SCAN at the searches' cutoff, in our DFT code, 2 runs (111 atoms): 97 to 122 s each on one H100.", "single points in r²SCAN, then r²SCAN+rVV10, then PBEsol, with the search for lower states, in our DFT code, 12 runs (110 to 111 atoms): 52 to 406 s each on 8 vCPUs (AMD EPYC, AMD EPYC 9755).", "single points in HSE06, then DD-PBE0, with the search for lower states, in our DFT code, 2 runs (110 atoms): 16 to 18 s each on one H200.", "single points in HSE06, then DD-PBE0, with the search for lower states, in our DFT code, 10 runs (111 atoms): 16 to 48 s each on one H100.", "relaxations of the film with the guest taken out, in r²SCAN at the searches' cutoff, in our DFT code, 2 runs (110 atoms): 455 to 588 s each on 4 vCPUs (AMD EPYC 9755).", "single points in r²SCAN, with the search for lower states, in our DFT code (110 atoms): 188 s on 8 vCPUs (AMD EPYC 9755).", "the free atom in r²SCAN, in our DFT code (1 atoms): 26 s on 8 vCPUs (AMD EPYC).", "the free atom in r²SCAN+rVV10, in our DFT code (1 atoms): 33 s on 8 vCPUs (AMD EPYC).", "the free atom in PBEsol, in our DFT code (1 atoms): 16 s on 8 vCPUs (AMD EPYC).", "the free atom in HSE06, in our DFT code (1 atoms): 22 s on 8 vCPUs (AMD EPYC).", "the free atom in DD-PBE0, in our DFT code (1 atoms): 36 s on 8 vCPUs (AMD EPYC 9755).", "the guest's own crystal, relaxed in r²SCAN, in our DFT code (1 atoms): 10 s on 8 vCPUs (AMD EPYC).", "the guest's own crystal, relaxed in r²SCAN+rVV10, in our DFT code (1 atoms): 11 s on 8 vCPUs (AMD EPYC).", "the guest's own crystal, relaxed in PBEsol, in our DFT code (1 atoms): 8 s on 8 vCPUs (AMD EPYC)."]}